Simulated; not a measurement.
{"formula": "La3RuGa3Ge2", "space_group": "P-62m", "property": "plasma frequency and Fermi velocity", "method": {"name": "r²SCAN", "program": "The DFT code and BoltzTraP2 26.3.1", "known_error": "In our tests on 28 metals, its plasma frequencies missed the measured ones by 13% in the median and were mostly too high, most of all in the magnets Fe and FeSn, at 1.7 and 2.6 times the measured."}, "notes": ["BoltzTraP2 interpolated the bands from 96 irreducible k-points. The sums over the Fermi surface are at 300 K, without spin–orbit coupling. The plasma frequency is Drude's, unscreened. All electrons are taken to have one mean free path λ, which isn't calculated. Correlations that make electrons heavier are left out."], "values": {"plasma_frequency_eV": 2.48, "rms_fermi_velocity_1e5_m_per_s": 3.4, "resistivity_times_mean_free_path_1e-16_ohm_m2": 29.2, "lowest_plasma_frequency_eV": 2.26, "highest_plasma_frequency_eV": 2.87, "resistivity_times_mean_free_path_along_best_axis_1e-16_ohm_m2": 20.3, "resistivity_times_mean_free_path_along_worst_axis_1e-16_ohm_m2": 37.4}, "structure": {"cell": {"a": 7.274, "c": 4.409}, "sites": [["La", "3f", 0.4019, 0, 0], ["Ru", "1a", 0, 0, 0], ["Ga", "3g", 0.7815, 0, 0.5], ["Ge", "2d", "1/3", "2/3", 0.5]], "relaxed_in": "r²SCAN", "starting_structure": "a calculated one from the Alexandria database"}, "ground_state": {"method": "r²SCAN", "program": "dft", "energy_above_hull_meV_per_atom": 73, "magnetic_order": "none"}, "notes_on_the_results": {"notes": ["The plasma frequency is 2.26 eV in the ab plane and 2.87 along c, with a root mean square of 2.48. On their own k-mesh, these sums have 0.46 states per eV and atom at the Fermi level.", "The resistivity times λ is 37.4 × 10⁻¹⁶ Ω m² in the ab plane and 20.3 along c, with a harmonic mean of 29.2."]}, "run_times": {"this_property": ["r²SCAN single point with band energies, 2 runs (9 atoms, 324 k-points): 28 s (bands at 48 k-points) and 39 s (bands at 96 k-points) on 4 vCPUs (AMD EPYC).", "r²SCAN single point with band energies (9 atoms, 324 k-points, bands at 320 k-points): 28 s on 16 vCPUs (AMD EPYC).", "BoltzTraP2, band interpolation and Boltzmann transport, 2 runs (9 atoms, 6 bands): 3 s (48 irreducible k-points) and 3 s (96 irreducible k-points) on 4 vCPUs (AMD EPYC).", "Together these used 12 vCPU-minutes."]}}